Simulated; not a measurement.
{"formula": "CsPbInBr4", "space_group": "I4mm", "property": "electric field gradients and quadrupole couplings", "method": {"name": "r²SCAN+rVV10", "program": "dft", "known_error": "In our tests on 74 crystals, 83 quadrupole couplings of various elements lay typically 10% from the measured ones, and within 25% four times in five, though small ones can be far off."}, "notes": ["The gradients are for atoms at rest. Vzz is the tensor's principal value of largest size. A coupling is the size of eQVzz/h, for the isotope's tabulated quadrupole moment Q (Stone, IAEA, INDC(NDS)-0833, 2021). A site's number counts its element's sites in the structure's order.", "Spin–orbit coupling is left out, which can move the gradients at and beside Pb and In. In our tests it moved some heavy elements' by next to nothing, and Bi's in Bi₂Se₃ by over half.", "We haven't compared a gradient at Pb with measurement, so the known error doesn't cover it.", "The remaining notes are on the crystal's structure and ground state.", "Without spin–orbit coupling, the gap in r²SCAN+rVV10 of a halide of Tl or Pb is typically about 10% too narrow.", "With spin–orbit coupling a gap in r²SCAN+rVV10 is usually too narrow, so it needn't be nearer the real one than the gap without."], "values": {"sites": {"Cs": {"Vzz_1e21_V_per_m2": -4.4, "asymmetry": 0.0, "isotope": "133Cs", "quadrupole_coupling_size_MHz": 0.365, "highest_NQR_line_MHz": 0.078}, "Pb": {"Vzz_1e21_V_per_m2": -5.83, "asymmetry": 0.0}, "In": {"Vzz_1e21_V_per_m2": -12.7, "asymmetry": 0.0, "isotope": "115In", "quadrupole_coupling_size_MHz": 238, "highest_NQR_line_MHz": 39.6}, "Br1": {"Vzz_1e21_V_per_m2": 14.0, "asymmetry": 0.0, "Vzz_axis": "along c (towards a neighbouring Pb)", "isotope": "79Br", "quadrupole_coupling_size_MHz": 104, "highest_NQR_line_MHz": 52.1}, "Br2": {"Vzz_1e21_V_per_m2": 14.3, "asymmetry": 0.0, "Vzz_axis": "along c (along its bonds to In and Pb)", "isotope": "79Br", "quadrupole_coupling_size_MHz": 107, "highest_NQR_line_MHz": 53.4}, "Br3": {"Vzz_1e21_V_per_m2": 17.8, "asymmetry": 0.13, "Vzz_axis": "at right angles to c (towards a neighbouring Pb)", "isotope": "79Br", "quadrupole_coupling_size_MHz": 133, "highest_NQR_line_MHz": 66.8}}}, "structure": {"cell": {"a": 5.847, "c": 17.094}, "sites": [["Cs", "2a", 0, 0, 0], ["Pb", "2a", 0, 0, 0.3661], ["In", "2a", 0, 0, 0.7216], ["Br", "2a", 0, 0, 0.1998], ["Br", "2a", 0, 0, 0.553], ["Br", "4b", 0, 0.5, 0.3653]], "relaxed_in": "r²SCAN+rVV10", "starting_structure": "a calculated one from the Alexandria database"}, "ground_state": {"method": "r²SCAN+rVV10", "program": "dft", "energy_above_hull_meV_per_atom": 106, "magnetic_order": "none"}, "notes_on_the_results": {"notes": ["By Löwdin's projections, Br1's p orbital along the axis of Vzz holds 1.68 electrons, and the two across it 1.89 each on average; Br2's p orbital along the axis of Vzz holds 1.69 electrons, and the two across it 1.88 each on average; Br3's p orbital along the axis of Vzz holds 1.66 electrons, and the two across it 1.87 each on average. These counts move charge from anions to cations, so they compare only between sites with like neighbours, and to about 0.03 electron. In our tests such counts followed large changes of a gradient, but not always those of about 10%."]}, "run_times": {"this_property": ["r²SCAN+rVV10 single point with electric field gradients (7 atoms, 147 k-points): 18 s on 4 vCPUs (Intel Xeon).", "r²SCAN+rVV10 single point (7 atoms, 147 k-points): 28 s on 4 vCPUs (Intel Xeon).", "Together these used 3.1 vCPU-minutes."]}}